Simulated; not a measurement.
{"material": "amorphous SiO₂/largely crystalline HfO₂ with an oxide layer of 75% Gd and 25% Ra", "family": "dipole layers between amorphous silica and largely crystalline hafnia", "design": {"dopant": "Gd", "codopant": "Ra", "share": 25}, "added_cations_1e14_per_cm2": {"Gd": 5.44, "Ra": 1.81}, "method": "Learned potentials made this structure. NEP89 quenched the two films, and PET-MAD relaxed them, and then, with every mass set to 25 u, melted the middle of the stack at 5000 K, held it at 3200 K for 4.5 ps, cooled it to 1400 K in 9 ps and then to 100 K, and relaxed it. r²SCAN in VASP at 420 eV (PAW, Γ point, dipole correction) then relaxed it for up to 12 steps, towards 0.12 eV/Å. Atoms tagged 0 stayed where the potentials put them, and those tagged 2 moved as one body. A threshold shift is the vacuum step of a blank, which is the same stack with a layer of HfO₂, less this stack's. The learned potential is poor for open 4f shells, so it melted Y in place of Gd, and only the DFT relaxation tells the two apart. There Gd is trivalent, with its 4f electrons held in the core, so their levels are left out of the gap. Our DFT code has no PAW file of Eu, Gd or Yb with 4f in the core, so VASP calculated these cells. The undoped ones are our DFT code's.", "check_against_measurements": "This method missed its check: for six elements, differences between mean shifts were 0.32 V off, where 0.25 was allowed and predicting no change gives 0.44. That supports a large change's direction, and not its size. The other quantities are unchecked. Measured with Gd alone, in other stacks: about −0.35 V from a cap of unknown dose, though +0.11 V without the gate's silicon overlayer (Caraveo-Frescas et al., Applied Physics Letters, 2012). No measured shift was compared for Ra.", "limits": "There is no silicon channel, gate metal or fixed charge, and the layer was put at the interface by hand. The potentials have no explicit long-range electrostatics. PET-MAD's energies favour large dipoles more than r²SCAN's do, so it probably exaggerates differences between layers. The slab's free faces can set its gap. The melt's height is fixed by an assumed volume for each oxide, which the added thickness mostly repeats.", "note": "This is one small glass. Its step scatters from glass to glass by 0.6 to 1.2 V, depending on the layer, so only the mean of many is a prediction. A state's shares are of its weight inside VASP's PAW spheres, and another division would give other shares.", "zero_of_the_shifts": "The blank only adds HfO₂ to HfO₂, which should shift nothing, yet its vacuum step lies 0.26 ± 0.05 V from that of the stack with no layer, for an unknown cause. So the zero of these shifts is unsure by about that much, and those from the blank were mostly more negative than the measured ones.", "threshold_shift_of_all_cells_V": {"mean": -0.665, "standard_error": 0.073, "cells": 128, "mean_from_the_stack_with_no_layer": -0.4}, "r2SCAN": {"vacuum_step_hafnia_less_silica_eV": -0.602, "slab_gap_eV": 4.158, "highest_filled_state_shares": {"O": 0.92, "Si": 0.0, "Hf": 0.06, "Gd": 0.01, "Ra": 0.01}, "lowest_empty_state_shares": {"O": 0.22, "Si": 0.02, "Hf": 0.44, "Gd": 0.31, "Ra": 0.02}, "threshold_shift_V": -0.374, "largest_force_left_eV_per_angstrom": 0.483, "dopants": {"Gd": {"effective_coordination_number": 5.44, "oxygen_bond_angstrom": 2.298, "share_of_its_oxygens_on_Si": 0.48, "share_of_its_oxygens_on_Hf": 0.56}, "Ra": {"effective_coordination_number": 5.62, "oxygen_bond_angstrom": 2.826, "share_of_its_oxygens_on_Si": 0.58, "share_of_its_oxygens_on_Hf": 0.42}}, "Si_O_Si_bridges": 42, "oxygens_on_one_Si": 12, "O_O_bonds": 0}, "structure_from_the_learned_potentials": {"cell_angstrom": [10.5, 10.5, 29.0], "elements": "O O O O O O Si O Si Si Si O O O O O Si Si Si O O O O O O Si Si Si O O O Si O O O O Si O O O O Si O O O O Si Si O O Si Si O O Si O O O O O Si Si Si Si O O O Si O O O Si O O Hf O O Hf O Hf O O O Hf O Hf O O O O Hf O Hf Hf Hf Hf O O O O O O Hf O O O Hf O Hf O O O O Hf O O Hf Hf O O O Hf O O Hf O Hf O O O Hf Hf O O O Hf Hf O O O O Hf O O O Gd Gd Gd Gd O O O O O O O Gd Ra Ra O O O Gd", "tags": "1011100110110100010100100110001000010111100100001000111100111110010101012111221222212211122121112112112221111211222212122112211221112212211122211111111111111111111", "positions_angstrom": [[7.668, 2.503, 9.714], [5.072, 6.774, 6.307], [5.588, 4.141, 9.54], [7.512, 4.322, 11.398], [9.399, 9.647, 11.685], [7.881, 7.636, 5.97], [1.552, 8.604, 6.312], [5.18, 6.685, 9.971], [4.453, 5.295, 9.496], [4.148, 9.952, 6.145], [7.812, 9.808, 11.154], [3.275, 4.945, 10.542], [2.979, 3.093, 6.214], [3.375, 1.301, 12.492], [3.766, 5.393, 8.037], [9.77, 1.144, 8.402], [4.413, 2.364, 6.446], [3.558, 7.715, 12.975], [8.202, 1.289, 8.805], [5.42, 1.767, 14.197], [1.189, 4.68, 7.796], [5.832, 3.13, 6.138], [1.639, 9.884, 12.047], [2.469, 7.542, 7.177], [9.342, 5.638, 5.249], [2.004, 5.857, 11.048], [3.148, 10.386, 11.679], [9.357, 4.074, 5.695], [6.7, 7.83, 8.161], [0.802, 9.751, 7.176], [1.222, 6.449, 9.734], [0.252, 5.694, 8.657], [4.373, 0.968, 5.597], [9.897, 6.681, 7.656], [2.63, 5.498, 5.714], [7.742, 6.171, 9.697], [3.447, 0.871, 8.599], [5.607, 2.513, 11.564], [0.58, 9.942, 9.785], [7.013, 0.016, 12.296], [8.934, 6.192, 12.102], [7.42, 2.819, 6.418], [1.883, 1.278, 8.416], [2.959, 1.875, 15.968], [0.444, 3.66, 5.607], [4.423, 2.023, 8.034], [1.805, 4.212, 6.339], [0.62, 0.262, 8.415], [7.061, 8.349, 10.858], [3.784, 10.035, 7.737], [9.432, 7.019, 6.116], [6.34, 7.835, 6.584], [4.029, 9.252, 12.45], [9.818, 4.837, 9.734], [6.649, 7.333, 9.668], [1.175, 4.952, 12.089], [8.34, 2.939, 5.009], [7.462, 1.465, 7.351], [2.588, 7.161, 11.806], [3.571, 0.321, 10.163], [4.678, 2.282, 12.872], [8.672, 5.381, 10.74], [1.792, 3.059, 16.066], [3.541, 6.37, 6.762], [8.438, 3.956, 7.093], [7.825, 10.461, 9.647], [2.795, 9.296, 5.44], [6.552, 3.304, 10.53], [5.598, 9.187, 6.02], [0.31, 1.531, 11.616], [0.24, 7.899, 5.573], [0.277, 10.46, 11.302], [7.951, 3.309, 21.972], [9.095, 3.11, 18.356], [2.396, 6.727, 19.823], [3.823, 3.592, 13.334], [7.951, 10.31, 21.973], [4.113, 1.555, 22.47], [9.226, 10.293, 18.302], [1.447, 6.804, 23.565], [7.995, 1.557, 23.93], [10.479, 6.806, 22.171], [10.478, 3.306, 22.173], [7.771, 3.348, 19.848], [2.742, 5.055, 23.941], [1.448, 3.304, 23.565], [0.877, 8.733, 16.318], [3.814, 10.481, 18.336], [9.14, 1.489, 20.328], [7.994, 5.056, 23.928], [6.702, 3.304, 23.559], [3.871, 8.695, 20.249], [9.365, 5.055, 22.457], [2.523, 3.332, 19.895], [5.159, 5.023, 18.683], [7.806, 10.23, 19.836], [0.301, 1.554, 23.986], [5.059, 5.368, 16.627], [6.339, 3.262, 18.227], [5.555, 1.554, 23.991], [6.623, 5.103, 20.028], [1.395, 6.726, 17.94], [1.448, 10.304, 23.566], [0.301, 5.056, 23.987], [2.701, 6.808, 21.984], [3.848, 5.027, 20.345], [7.206, 5.936, 16.17], [9.093, 5.084, 20.207], [5.227, 1.583, 18.803], [10.477, 10.304, 22.174], [6.324, 10.379, 18.236], [3.879, 1.54, 20.36], [5.226, 10.304, 22.178], [6.702, 6.803, 23.559], [2.742, 1.558, 23.942], [5.554, 8.553, 23.99], [5.1, 8.656, 18.553], [9.365, 1.555, 22.458], [1.325, 1.672, 20.03], [2.7, 3.309, 21.982], [7.952, 6.808, 21.972], [7.878, 6.889, 19.804], [3.881, 3.285, 18.398], [2.742, 8.557, 23.939], [4.114, 8.554, 22.468], [9.088, 8.605, 20.361], [0.102, 8.595, 18.168], [5.555, 5.054, 23.99], [7.994, 8.556, 23.927], [0.833, 2.901, 14.773], [2.476, 10.343, 19.881], [10.323, 1.522, 18.658], [0.3, 8.553, 23.987], [5.226, 3.304, 22.178], [3.952, 6.787, 18.532], [6.702, 10.303, 23.56], [9.365, 8.554, 22.457], [6.57, 4.664, 14.7], [6.596, 8.532, 19.968], [6.57, 6.803, 18.049], [5.226, 6.804, 22.176], [4.113, 5.054, 22.469], [2.7, 10.31, 21.983], [1.358, 4.94, 19.808], [6.64, 1.558, 20.17], [2.583, 10.159, 16.421], [6.793, 5.944, 13.03], [4.67, 3.572, 15.422], [1.552, 2.935, 12.766], [2.748, 7.708, 14.379], [1.042, 2.994, 17.54], [1.36, 8.55, 19.805], [4.969, 6.987, 13.158], [7.524, 7.245, 14.732], [4.256, 8.646, 16.606], [9.047, 5.347, 16.285], [10.245, 5.058, 18.161], [6.194, 9.698, 14.435], [10.406, 6.838, 14.242], [9.236, 7.112, 18.288], [2.563, 4.516, 15.916], [1.26, 0.029, 18.138], [3.128, 6.688, 16.4]]}, "structure_after_r2SCAN": {"cell_angstrom": [10.5, 10.5, 29.0], "elements": "O O O O O O Si O Si Si Si O O O O O Si Si Si O O O O O O Si Si Si O O O Si O O O O Si O O O O Si O O O O Si Si O O Si Si O O Si O O O O O Si Si Si Si O O O Si O O O Si O O Hf O O Hf O Hf O O O Hf O Hf O O O O Hf O Hf Hf Hf Hf O O O O O O Hf O O O Hf O Hf O O O O Hf O O Hf Hf O O O Hf O O Hf O Hf O O O Hf Hf O O O Hf Hf O O O O Hf O O O Gd Gd Gd Gd O O O O O O O Gd Ra Ra O O O Gd", "tags": "1011100110110100010100100110001000010111100100001000111100111110010101012111221222212211122121112112112221111211222212122112211221112212211122211111111111111111111", "positions_angstrom": [[7.699, 2.546, 9.659], [5.072, 6.774, 6.307], [5.557, 4.119, 9.581], [7.54, 4.35, 11.383], [9.478, 9.651, 11.708], [7.881, 7.636, 5.97], [1.552, 8.604, 6.312], [5.209, 6.676, 10.01], [4.453, 5.292, 9.51], [4.148, 9.952, 6.145], [7.865, 9.793, 11.201], [3.254, 5.005, 10.539], [2.979, 3.093, 6.214], [3.591, 1.134, 12.648], [3.766, 5.393, 8.037], [9.77, 1.144, 8.402], [4.413, 2.364, 6.446], [3.569, 7.841, 12.917], [8.202, 1.289, 8.805], [5.67, 1.968, 14.213], [1.189, 4.68, 7.796], [5.832, 3.13, 6.138], [1.747, 9.931, 11.995], [2.469, 7.542, 7.177], [9.342, 5.638, 5.249], [1.968, 5.884, 11.048], [3.284, 10.37, 11.637], [9.357, 4.074, 5.695], [6.7, 7.83, 8.161], [0.802, 9.751, 7.176], [1.206, 6.482, 9.722], [0.252, 5.694, 8.657], [4.373, 0.968, 5.597], [9.897, 6.681, 7.656], [2.63, 5.498, 5.714], [7.73, 6.113, 9.607], [3.447, 0.871, 8.599], [5.732, 2.364, 11.506], [0.598, 9.936, 9.777], [7.081, -0.071, 12.39], [8.985, 6.332, 11.93], [7.42, 2.819, 6.418], [1.883, 1.278, 8.416], [3.305, 2.376, 15.824], [0.444, 3.66, 5.607], [4.423, 2.023, 8.034], [1.805, 4.212, 6.339], [0.62, 0.262, 8.415], [7.137, 8.312, 10.839], [3.784, 10.035, 7.737], [9.432, 7.019, 6.116], [6.34, 7.835, 6.584], [4.196, 9.102, 12.047], [9.821, 4.805, 9.684], [6.682, 7.305, 9.647], [1.11, 4.944, 12.015], [8.34, 2.939, 5.009], [7.462, 1.465, 7.351], [2.472, 7.154, 11.914], [3.616, 0.45, 10.157], [4.848, 2.227, 12.86], [8.686, 5.377, 10.693], [2.123, 3.521, 15.886], [3.541, 6.37, 6.762], [8.438, 3.956, 7.093], [7.845, 10.484, 9.701], [2.795, 9.296, 5.44], [6.595, 3.309, 10.536], [5.598, 9.187, 6.02], [0.356, 1.543, 11.608], [0.24, 7.899, 5.573], [0.352, 10.477, 11.296], [8.275, 3.963, 21.546], [9.466, 3.746, 17.956], [2.796, 7.428, 19.393], [3.954, 3.577, 13.087], [8.275, 10.964, 21.546], [4.437, 2.209, 22.043], [9.492, 10.96, 17.891], [1.771, 7.458, 23.138], [8.319, 2.211, 23.503], [10.803, 7.46, 21.744], [10.802, 3.96, 21.746], [8.12, 3.967, 19.442], [3.066, 5.709, 23.514], [1.772, 3.958, 23.138], [0.849, 9.531, 15.899], [4.116, 11.103, 17.965], [9.45, 2.126, 19.923], [8.318, 5.711, 23.501], [7.026, 3.958, 23.133], [4.172, 9.344, 19.87], [9.689, 5.709, 22.03], [2.825, 3.991, 19.453], [5.568, 5.649, 18.352], [8.107, 10.856, 19.413], [0.625, 2.209, 23.559], [5.406, 5.867, 16.279], [6.722, 3.89, 17.837], [5.879, 2.208, 23.564], [6.954, 5.658, 19.78], [1.857, 7.482, 17.498], [1.772, 10.958, 23.139], [0.625, 5.71, 23.56], [3.025, 7.462, 21.557], [4.186, 5.666, 19.933], [7.6, 6.204, 15.821], [9.446, 5.716, 19.788], [5.531, 2.247, 18.41], [10.801, 10.958, 21.747], [6.627, 11.071, 17.786], [4.189, 2.208, 19.94], [5.55, 10.959, 21.751], [7.026, 7.458, 23.132], [3.066, 2.212, 23.515], [5.878, 9.208, 23.564], [5.314, 9.397, 18.164], [9.689, 2.209, 22.031], [1.636, 2.305, 19.697], [3.024, 3.963, 21.555], [8.276, 7.463, 21.546], [8.247, 7.457, 19.393], [4.256, 3.937, 18.003], [3.066, 9.211, 23.512], [4.438, 9.208, 22.041], [9.386, 9.265, 19.94], [0.386, 9.277, 17.787], [5.879, 5.708, 23.564], [8.318, 9.21, 23.5], [1.039, 3.058, 14.778], [2.752, 11.009, 19.491], [10.654, 2.157, 18.301], [0.624, 9.208, 23.56], [5.55, 3.959, 21.751], [4.429, 7.452, 18.16], [7.026, 10.958, 23.133], [9.689, 9.209, 22.03], [6.902, 4.972, 14.376], [6.936, 9.107, 19.347], [7.137, 6.989, 17.676], [5.55, 7.458, 21.749], [4.437, 5.708, 22.042], [3.024, 10.965, 21.556], [1.747, 5.667, 19.416], [6.956, 2.184, 19.755], [2.838, 10.634, 15.917], [6.82, 6.432, 12.814], [4.937, 4.032, 15.124], [1.679, 2.986, 12.715], [2.778, 8.374, 14.245], [1.52, 3.644, 17.426], [1.695, 9.211, 19.417], [4.716, 6.848, 13.43], [7.65, 7.628, 14.476], [4.67, 9.255, 16.206], [9.508, 5.87, 15.829], [10.662, 5.716, 17.753], [7.21, 10.396, 14.914], [10.584, 7.418, 13.852], [9.628, 7.73, 17.918], [2.805, 4.978, 15.52], [1.567, 0.669, 17.762], [3.613, 7.165, 15.969]]}, "run_times": ["melt and quench of 2 cells with the learned potential PET-MAD, 64 runs (163 atoms): 2,218 to 5,334 s each on 4 vCPUs (AMD EPYC, Intel Xeon).", "r²SCAN relaxation in VASP, 128 runs (163 atoms): 1,166 to 4,806 s each on 16 vCPUs (AMD EPYC, Intel Xeon).", "HSE06 single point in VASP, 4 runs (163 atoms): 1,309 to 2,585 s each on 16 vCPUs (AMD EPYC, Intel Xeon)."]}